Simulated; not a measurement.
{"formula": "GaN", "space_group": "P6_3mc", "property": "the elastic constants, and the bulk, shear and Young's moduli", "method": {"name": "small strains, starting from the crystal as relaxed in vdW-DF-cx", "program": "VASP 6.6.1", "run_in": "vdW-DF-cx", "as_run": ["VASP strained the relaxed crystal, in vdW-DF-cx."], "in_general": "The cell is strained slightly along each independent direction, its atoms are relaxed, and the elastic constants are read from the stresses, in the ground state's own method and magnetic order. The moduli are Hill's means for a dense polycrystal at 0 K. They say how a perfect crystal gives at first, and nothing of when it yields or breaks. Our DFT code, VASP or ABINIT gives the forces and stresses, and our own scripts fit the constants to them. Outside our DFT code they also relax the atoms, and they correct VASP's stress for its cutoff."}, "notes": ["VASP strained the relaxed crystal, in vdW-DF-cx."], "structure": {"cell": {"a": 3.193, "c": 5.205}, "sites": [["Ga", "2b", "1/3", "2/3", 0], ["N", "2b", "1/3", "2/3", 0.3764]], "relaxed_in": "vdW-DF-cx", "starting_structure": "a calculated one from the Materials Project"}, "values": {"bulk_modulus_in_GPa": 184, "shear_modulus_in_GPa": 105, "Young's_modulus_in_GPa": 265}, "notes_on_the_results": {"notes": ["Elastic constants in GPa (atoms relaxed under strains of about 1%, x along a and y in the plane of a and b): C₁₁ = 337, C₁₂ = 125, C₁₃ = 89.6, C₃₃ = 373, C₄₄ = 89.3.", "A polycrystal, by Hill's mean: bulk modulus 184 GPa, shear modulus 105 GPa, Young's modulus 265 GPa, Poisson's ratio 0.26."]}, "run_times": {"this_calculation": ["The learned potential PET-OMat, finite-difference Hessian to precondition DFT's relaxation, 4 runs (4 atoms): 7 to 11 s each on 4 vCPUs (AMD EPYC), summing to 38 s.", "VASP, vdW-DF-cx relaxation in a fixed cell for the elastic constants, 4 runs (4 atoms, 486 k-points): from 60 s (2 steps) to 82 s (3 steps) on 16 vCPUs (AMD EPYC), summing to 4.7 min.", "Together these used 77 vCPU-minutes."]}}